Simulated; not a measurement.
{"defect": "Ca in place of Ga", "passivant": "H", "place": "3.0 Å into the GaN from interface 1, the Ga face, (0001), of GaN under Si₃N₄", "stack": "Si₃N₄ on the polar faces of GaN", "series": ["H beside an impurity on one Ga site of GaN (at Ga120) in a stack of Si₃N₄ on the polar faces of GaN, by the impurity"], "model": "The clean cell has 292 atoms and is 11.5 × 11.5 Å in the plane. It repeats 12 Å of GaN and 11 Å of amorphous Si₃N₄, with no vacuum. In the plane the GaN has r²SCAN's lattice constant (a = 3.184 Å). The film is one small network of about 3.0 g/cm³, which stands in for the glass. 10% of its atoms are H, which its band edges and permittivity leave out. Interface 1 has 13 Ga–N bonds to the film. Interface 2 has seven N–Si bonds to the film, with three threefold N atoms left unbonded to it. Both faces' bonding was chosen by counting electrons, to fill every bond and to offset the crystal's polarisation. In r²SCAN the highest filled level, which lies mostly on N in the film, is 0.4 eV over the channel's valence edge. The cell has one twofold N atom, five fourfold N atoms and one fivefold Si atom. The cell is one of 48 networks that were annealed by switching bonds under a model of springs, with 21 H atoms on chosen sorts of site. The learned potential PET-MAD relaxed the lowest, and r²SCAN chose among eight for a low energy, a clean gap, a small field in the channel and a usual density. The cell was aged until 47 anneals and pushes with PET-MAD proposed nothing that r²SCAN put 0.01 eV lower. r²SCAN then relaxed its atoms and its period. A real interface has many local structures, and this is only one.", "method": "Plane-wave PAW DFT in our DFT code, with waves that fade out about a cutoff of 510 eV and end at 561, the one k-point (¼, ¼, ¼) and 0.01 eV of Gaussian smearing. The meta-GGA r²SCAN and the screened hybrid HSE06 each relaxed all the atoms, at a fixed lattice. The learned potential PET-MAD, which knows no charge, relaxed 54 starts of the bare defect and 138 with the passivant, and proposed their forms. Rough neutral single points, and then the relaxed states' orbitals, suggested which charges could be stable with the Fermi level between about 0.0 and 3.5 eV on HSE06's scale below. No charge past ±4 was tried, nor past ±2 in a cell that differs from the clean one only by an O atom or an added H. r²SCAN relaxed the likeliest forms, and any that were built by rule, with the charge 0 or −1 when bare and 0 with the passivant. In each charge that the bare defect or the passivated one held, it also relaxed any new form among the lowest two that another learned potential found from those forms and 32 or more distortions. For the bare and the passivated defect that search had two rounds, whose starts and forms are counted together, repeats included. The second had more and other distortions, and handed up to twice as many forms to r²SCAN. HSE06 relaxed the lowest of them, and further starts. Each charge's lowest state was then solved again with a free spin and a search for lower electronic states. A charge counts only if it stays at the defect, and its periodic images are removed by this study's own solution of Komsa and Pasquarello's model for layered dielectrics. The single points are only of the charges that HSE06 holds. So small a cell can't show a shallow level. A layer's band edges are calculated apart, in the same functional on a k-mesh, and lined up by the potential at its inner atoms. They are the bulk material's, and lack a thin layer's confinement, though a monolayer's are those of the lone sheet. A crystal's have r²SCAN's shift from spin–orbit coupling, which nothing else has, and a glass's lie in the tails of its bands. No energy has vibrations or temperature.", "known_errors": "Against 10 measured activation energies of H₂'s reaction with dangling bonds and of the H's loss, with zero-point terms, HSE06 was 0.35 eV off on average (16% of their size). That missed our marks, but beat predicting no change between like cases. The others' mean misses were: HISS 0.36 eV (17%), r²SCAN 0.39 eV (18%). At the Si and Ge of a channel, its barriers counted from H₂ in the gas were on average 0.33 eV too low (21%), and its energies to free an H atom 0.48 eV too high (18%). Some of the measured barriers count from H₂ dissolved in the oxide, which could move that first error by 0.1 eV (6%) either way. Those are all in Si, SiGe, SiC or SiO₂, and no other material's, passivant's or step's energy was checked. r²SCAN's anharmonic X–H stretches were on average 2.6% from 12 measured ones, some of them on free surfaces. That failed our check, as it did no better between like cases than predicting no change. Against 10 measured levels of dangling bonds at Si and SiC under SiO₂, HSE06 was 0.58 eV off on average (28% of the gap). That failed our check, as it did no better between like cases than predicting no change. On Si its +1/0 levels were on average 0.31 eV too low (28%), and its 0/−1 levels 0.13 eV too high (12%). On SiC those of a C adatom over a second-layer C, which may not be the measured centre, were 2.01 eV too high (62%). On the hollow site, which was tried afterwards, its +1/0 level was 0.43 eV too low (13%), and its 0/−1 level 0.92 eV too high (28%). Against 46 measured levels of main-group defects in bulk crystals, placed in the middle of such stacks' channels, HSE06 gave a value for 43, and was 0.13 eV off on average (7% of the gap). That missed our marks, but beat predicting no change between like cases. Against 24 measured levels of transition metals placed likewise, HSE06 was 0.18 eV off on average (13% of the gap). That passed our check. Against 9 measured levels in insulators, which are less surely assigned, HSE06 gave a value for 7, and was 0.54 eV off on average (8% of the insulator's calculated gap), mostly too low. That missed our marks, but beat predicting no change between like cases. Against 36 measured valence offsets at insulators, HSE06 was 0.73 eV off on average (36% of their size), mostly too low. That missed our marks, but beat predicting no change between like cases. HSE06's isotropic hyperfine couplings were a median of 22% from 9 measured ones. That missed our marks, but beat predicting no change between like cases. This stack's HSE06 barrier for holes from amorphous Si₃N₄ into GaN, at its (0001) face, is 0.10 eV (23%) over the median of 4 laboratories' measurements, which span 1.6 eV. This stack's HSE06 barrier for holes from GaN into amorphous Si₃N₄, at its (000-1) face, is 0.51 eV (11% of the latter layer's calculated gap) under the median of 2 laboratories' measurements. At the nitride's K centre (a dangling bond on Si with three N behind it), HSE06 had the neutral's spin on that Si, as measured, at 6 of 6 sites, and the measured negative U at 2 of 6 sites (with no value at 1). The mean of its two levels was 1.22 eV too low (27% of the gap). This is no independent check. A 4×4 k-mesh moved r²SCAN's formation energies of seven defects by up to 0.03 eV (about 1%) in a stack on Si that is 12 Å wide, and a Si vacancy's by 0.18 eV (about 5%) in one of 11 Å. The search for forms had one round unless the method says two, and it can miss a lower one, above all in a glass. After one round, a harder search put some charge over 0.1 eV lower in r²SCAN in 18 of 70 random defects, by 0.55 eV on average (19% of those formation energies) and up to 1.3. After two, a third round did so in 8 of 50 others, by 0.47 eV on average (23% of those formation energies) and up to 1.0. A state with fewer than two unpaired electrons had our DFT code's light search for lower electronic states, and its standard one lowered none of 180 such states. In 139 defects, VASP's r²SCAN levels on the same structures differed by 0.02 eV on average (0.8% of the first layer's HSE06 gap). In 73 cases drawn at random, a wider search from another seed found a passivated form over 0.1 eV lower in r²SCAN for 21, by up to 3.44 eV (74% of its binding energy). In 69 cases, VASP's r²SCAN binding energy on the same structures differed by 0.03 eV on average (0.5%).", "notes": ["The lone interstitial: In HSE06's charge +1 it brings the new bonds N5–Ga50 and N65–H293.", "In HSE06 the valence band of amorphous Si₃N₄ reaches into the gap of GaN, to 0.55 eV, so a level or a Fermi level under that lies in that band.", "With the passivant: No other charge was run, as no form had an orbital at the defect that could take one in that range. This cell can't show a shallow level.", "With the passivant: In charge 0 it lies 0.8 Å into the GaN from interface 1, the Ga face, (0001), of GaN under Si₃N₄."], "conventions": "Edges, levels and orbitals count from each functional's own valence edge of GaN, where that layer comes nearest to the bare defect, though a lone interstitial inside that layer counts from the edge at its own place. A built-in field makes that edge vary with depth, which moves any energy that changes the charge. A binding energy is what it takes to remove the passivant, and a reaction energy is negative where passivation gives energy off. An energy at an edge or at mid-gap has the Fermi level there in GaN, and each defect in its lowest held charge. Atoms keep their numbers in the clean stack, added ones follow those, and z runs across the layers. Each near atom is at its periodic image nearest the defect, so a bond may cross the cell's edge. An IAO charge is an atom's charge in our DFT code's intrinsic atomic orbitals.", "band_edges_eV": {"HSE06": {"GaN": {"valence": 0.0, "conduction": 3.21}, "amorphous Si₃N₄": {"valence": 0.55, "conduction": 4.99}}, "HISS": {"GaN": {"valence": 0.0, "conduction": 4.06}, "amorphous Si₃N₄": {"valence": 0.45, "conduction": 5.72}}, "TASK": {"GaN": {"valence": 0.0, "conduction": 3.11}, "amorphous Si₃N₄": {"valence": 0.63, "conduction": 5.14}}, "r²SCAN": {"GaN": {"valence": 0.0, "conduction": 2.36}, "amorphous Si₃N₄": {"valence": 0.61, "conduction": 4.16}}, "G₀W₀ from HSE06, in the bulk crystal, on HSE06's scale, with no like correction to the defect's levels": {"known_error": "G₀W₀'s edges aren't shown to be better than the hybrids'. It has no vertex terms or vibrations, its gap of Si is 1.41 eV, or 26% over the 1.12 measured at room temperature, and a start from r²SCAN made seven crystals' gaps 6 to 15% narrower.", "GaN": {"valence": -0.8, "conduction": 3.11}}}, "binding_energy_eV": {"against a free H atom": {"with both in charge 0": {"HSE06": 4.64, "HISS": 4.79}, "at the valence edge": {"HSE06": 4.64, "HISS": 4.79, "r²SCAN": 4.76}, "at mid-gap": {"HSE06": 3.72, "HISS": 3.77, "r²SCAN": 3.58}, "at the conduction edge": {"HSE06": 2.11, "HISS": 1.74, "r²SCAN": 2.4}}, "against interstitial H, as found at one place 4.9 Å into the GaN": {"at the valence edge, where HSE06 gives that the charge +1": {"HSE06": 0.93, "r²SCAN": 1.63}, "at mid-gap, where HSE06 gives that the charge +1": {"HSE06": 1.61, "r²SCAN": 1.63}, "at the conduction edge, where HSE06 gives that the charge +1": {"HSE06": 1.61, "r²SCAN": 1.63}}}, "reaction_energy_at_mid-gap_eV": {"exchanging atoms with H₂ molecules": {"HSE06": -1.45, "HISS": -1.51, "r²SCAN": -1.25}}, "effect on the gap of GaN": {"bare, it has a deep level in the gap; with the passivant, it is neutral across the gap": ["HSE06", "HISS"], "bare, it has the charge −1 across the gap, as a fixed charge or an ionised acceptor; with the passivant, it is neutral across the gap": ["r²SCAN"]}, "lowest_held_charges_as_the_Fermi_level_rises_through_that_gap": {"bare": {"HSE06": ["0", "−1"], "HISS": ["0", "−1"], "TASK": ["0", "−1"], "r²SCAN": ["−1"]}, "passivated": {"HSE06": ["0"], "HISS": ["0"], "r²SCAN": ["0"]}}, "charge_transition_levels_eV": {"bare": {"0/−1": {"HSE06": 0.68, "HISS": 1.01, "TASK": 0.33}}, "passivated": "No deep level was found."}, "agreement_of_the_functionals": {"spread_of_the_binding_energy_at_mid-gap": "0.19 eV, or 5% of HSE06's binding energy", "all_give_the_reaction_with_the_elements_one_sign": true, "all_give_one_effect_on_the_gap": false}, "bare_at_mid-gap_in_HSE06": [{"charge": "−1", "net_spin_moment_mu_B": 0, "atoms": [{"atom": "Ca293", "bonds_angstrom": {"N97": 2.224, "N105": 2.23, "N104": 2.247, "N135": 2.32}, "bond_angles_degrees": [103.5, 103.8, 105.9, 112.1, 112.4, 118.0], "iao_charge": 1.81}], "new_bonds_angstrom": {"N97–Ca293": 2.22, "N104–Ca293": 2.25, "N105–Ca293": 2.23, "N135–Ca293": 2.32}, "largest_move_of_a_host_atom_angstrom": {"within 5 Å": 0.39, "beyond": 0.11}, "included_correction_for_periodic_images_eV": 0.08}], "passivated_in_HSE06": [{"charge": "0", "net_spin_moment_mu_B": 0, "atoms": [{"atom": "Ca293", "bonds_angstrom": {"N97": 2.214, "N105": 2.219, "N104": 2.25, "N135": 2.368}, "bond_angles_degrees": [103.0, 103.5, 106.8, 113.1, 113.3, 116.0], "iao_charge": 1.82}, {"atom": "H294", "bonds_angstrom": {"N253": 1.022}, "iao_charge": 0.32}], "new_bonds_angstrom": {"N97–Ca293": 2.21, "N104–Ca293": 2.25, "N105–Ca293": 2.22, "N135–Ca293": 2.37, "N253–H294": 1.02}, "largest_move_of_a_host_atom_angstrom": {"within 5 Å": 0.44, "beyond": 0.13}, "included_correction_for_periodic_images_eV": -0.04, "near_atoms_angstrom": {"N135": [0.17, 0.55, 0.06], "Ga149": [-0.28, -1.31, 0.05], "Ca293": [0.17, 0.48, -2.3], "H294": [-0.17, -0.48, 2.3], "N253": [-0.38, -1.44, 2.03], "H156": [-1.08, 1.79, 2.83], "N104": [-0.31, -1.51, -3.23], "N240": [2.71, 0.59, 2.32], "Si198": [-2.06, -1.86, 2.51], "Si211": [0.96, -2.49, 2.64], "N276": [2.51, -2.09, 2.07], "N105": [-1.32, 1.85, -3.22], "N97": [2.13, 0.99, -3.19], "N242": [0.3, 1.38, 3.99], "Si229": [2.02, 1.37, 3.6], "Ga106": [2.4, 2.7, -2.44], "Ga114": [-0.77, 3.51, -2.52], "N262": [-1.91, -1.37, 4.18], "N275": [0.71, -2.47, 4.35]}}], "hydrogen's_vibrations_in_r²SCAN": {"charge": "0", "stretches_with_only_that_bond's_atoms_moving_per_cm": [{"bond": "N253–H294", "length_angstrom": 1.024, "with_H": {"harmonic": 3372, "anharmonic_fundamental": 3212}, "with_D": {"harmonic": 2464, "anharmonic_fundamental": 2378}}], "harmonic_modes_of_its_H_with_all_other_atoms_held_per_cm": [922, 1127, 3268], "their_zero_point_energy_eV": {"H": 0.33, "D": 0.233}}, "higher_forms_with_the_passivant": {"charge 0": {"r²SCAN": [{"eV_higher": 0.25, "net_spin_moment_mu_B": 0, "new_bonds_angstrom": {"N97–Ca293": 2.23, "N104–Ca293": 2.26, "N105–Ca293": 2.23, "N135–Ca293": 2.47, "N135–H294": 1.03}}, {"eV_higher": 0.87, "net_spin_moment_mu_B": 0, "new_bonds_angstrom": {"N97–Ca293": 2.28, "N97–H294": 1.02, "N104–Ca293": 2.25, "N105–Ca293": 2.23, "N135–Ca293": 2.31}}, {"eV_higher": 0.94, "net_spin_moment_mu_B": 0, "new_bonds_angstrom": {"N97–Ca293": 2.23, "N104–Ca293": 2.25, "N105–Ca293": 2.3, "N105–H294": 1.02, "N135–Ca293": 2.32}}, {"eV_higher": 1.0, "net_spin_moment_mu_B": 0, "new_bonds_angstrom": {"N97–Ca293": 2.22, "N104–Ca293": 2.33, "N104–H294": 1.02, "N105–Ca293": 2.23, "N135–Ca293": 2.32}}, {"eV_higher": 1.4, "net_spin_moment_mu_B": 0, "new_bonds_angstrom": {"N97–H294": 1.03, "N104–Ca293": 2.28, "N105–Ca293": 2.19, "N135–Ca293": 2.24, "Ca293–H294": 1.98}}, {"eV_higher": 1.48, "net_spin_moment_mu_B": 0, "new_bonds_angstrom": {"N97–H294": 1.02, "N104–Ca293": 2.21, "N105–Ca293": 2.24, "N135–Ca293": 2.25, "Ca293–H294": 1.98}}, {"eV_higher": 1.84, "net_spin_moment_mu_B": 0, "new_bonds_angstrom": {"N91–H294": 1.02, "N97–Ca293": 2.24, "N104–Ca293": 2.25, "N105–Ca293": 2.23, "Ga106–H294": 1.93, "N135–Ca293": 2.31}, "broken_bonds_angstrom": {"N91–Ga106": 2.8}}]}}, "run_times": ["r²SCAN relaxation in our DFT code, 19 runs (292 to 293 atoms): 60 to 903 s each on 16 vCPUs (AMD EPYC, Intel Xeon).", "search of the defect's forms with the learned potential PET-MAD, 6 runs (292 to 293 atoms): 228 to 798 s each on 16 vCPUs (AMD EPYC, Intel Xeon).", "r²SCAN single point with a search for lower states in our DFT code, 4 runs (292 to 293 atoms): 124 to 408 s each on 16 vCPUs (AMD EPYC, Intel Xeon).", "r²SCAN rough single points on the proposed forms in our DFT code, 17 runs (292 to 293 atoms): 112 to 339 s each on 16 vCPUs (AMD EPYC, AMD EPYC 9755, AMD EPYC 9R45, Intel Xeon, Intel Xeon 6975P-C, Intel Xeon Platinum 8488C).", "r²SCAN relaxation in our DFT code, 29 runs (292 to 293 atoms): 11 to 32 s each on one H100.", "relaxations with a learned potential, and not DFT, 11 runs (292 to 293 atoms): 7 to 16 s each on one shared H100.", "r²SCAN single point with a search for lower states in our DFT code, 3 runs (292 to 293 atoms): 13 to 15 s each on one H100.", "HSE06 relaxation in our DFT code (292 atoms): 520 s on 16 vCPUs (AMD EPYC).", "HSE06 single point with a search for lower states in our DFT code (292 atoms): 599 s on 32 vCPUs (AMD EPYC).", "HSE06 relaxation in our DFT code, 8 runs (292 to 293 atoms): 17 to 51 s each on one H100.", "HSE06 single point with a search for lower states in our DFT code, 6 runs (292 to 293 atoms): 39 to 52 s each on one H100.", "HISS single point with a search for lower states in our DFT code, 3 runs (292 to 293 atoms): 54 to 77 s each on one H100.", "HISS single point with a search for lower states in our DFT code (292 atoms): 620 s on 32 vCPUs (AMD EPYC).", "TASK single point with a search for lower states in our DFT code, 2 runs (292 atoms): 13 to 20 s each on one H100.", "TASK single point with a search for lower states in our DFT code (292 atoms): 135 s on 16 vCPUs (AMD EPYC).", "r²SCAN displacements of hydrogen in our DFT code (293 atoms): 778 s on 16 vCPUs (AMD EPYC 9755)."]}